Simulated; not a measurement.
{"material": "amorphous Co₇₃Zr₁₅B₁₂", "nominal_atomic_percent": {"B": 12.0, "Co": 73.0, "Zr": 15.0}, "how_its_cells_were_made": "The learned potential PET-OMat-S 1.0 cooled 4 melts of about 100 atoms (starting temperature 3300 to 3500 K) at 91 to 96 K/ps, with its pressure corrected to DFT's, to 45% of their starting temperature, and then to 300 K in a few ps. VASP, in r²SCAN at one k-point, with collinear spin from a ferromagnetic start, then relaxed each glass's atoms and volume at 0 K. So fast a quench leaves more disorder than a real glass has, and the composition may really crystallise or unmix.", "cell": "Number 2 of 4. One cell's values scatter about the glass's.", "atoms_in_the_cell": {"B": 12, "Co": 74, "Zr": 15}, "structure": {"method": "A learned potential's quench, relaxed in r²SCAN by VASP.", "cubic_cell_side_angstrom": 10.601, "positions_angstrom": {"B": [[1.97, 1.57, 2.13], [3.42, 10.57, 7.25], [4.83, 3.32, 1.92], [7.84, 2.22, 3.72], [2.84, 1.65, 7.04], [5.25, 2.73, 8.53], [6.57, 7.58, 3.54], [2.37, 8.19, 2.78], [2.96, 9.34, 4.12], [8.42, 10.24, 1.83], [3.6, 6.29, 0.29], [5.02, 5.89, 9.97]], "Co": [[4.9, 9.07, 7.73], [8.11, 1.61, 1.81], [4.19, 6.94, 6.42], [2.62, 7.19, 4.43], [9.38, 6.94, 5.94], [8.18, 6.85, 8.72], [9.42, 0.12, 3.6], [1.93, 0.62, 10.51], [8.89, 8.39, 10.29], [2.91, 5.04, 5.93], [8.41, 0.03, 10.43], [6.38, 8.61, 10.05], [0.06, 4.84, 5.83], [0.16, 4.18, 9.84], [1.26, 2.73, 0.72], [6.27, 10.48, 1.15], [10.58, 0.96, 5.57], [4.73, 10.22, 5.54], [8.11, 5.21, 7.06], [8.83, 0.57, 7.98], [7.11, 3.99, 0.89], [2.73, 6.17, 2.06], [1.23, 0.51, 3.61], [1.73, 5.75, 10.1], [6.81, 0.02, 6.52], [7.58, 8.37, 1.65], [6.87, 6.39, 0.06], [10.07, 8.97, 1.87], [2.75, 8.78, 6.38], [5.92, 6.81, 8.3], [3.67, 1.25, 8.97], [2.22, 7.21, 8.24], [8.42, 1.38, 5.55], [4.78, 8.29, 4.39], [7.91, 2.42, 9.68], [1.59, 2.58, 8.78], [2.35, 10.03, 1.98], [10.28, 5.87, 8.22], [1.49, 2.86, 6.12], [8.68, 7.89, 3.74], [7.72, 9.06, 8.19], [3.55, 3.38, 7.54], [5.68, 2.31, 0.1], [5.91, 1.77, 2.56], [9.45, 3.24, 0.86], [4.27, 0.1, 3.25], [2.46, 0.43, 5.44], [1.61, 4.74, 7.86], [1.67, 4.98, 3.98], [7.05, 6.05, 2.35], [6.19, 4.41, 9.15], [5.01, 5.19, 1.31], [3.79, 1.56, 1.31], [7.57, 5.8, 4.57], [8.93, 9.63, 5.93], [0.06, 9.92, 10.17], [10.5, 0.79, 1.51], [0.61, 7.05, 2.73], [0.79, 4.81, 1.67], [7.1, 2.47, 7.39], [4.14, 10.1, 0.04], [9.84, 5.65, 3.87], [4.17, 7.78, 9.64], [2.83, 3.71, 2.24], [6.2, 1.95, 4.99], [6.28, 3.85, 3.44], [4.87, 1.52, 6.83], [3.84, 5.61, 8.3], [2.67, 9.45, 8.87], [8.49, 4.11, 2.8], [8.5, 4.69, 9.53], [1.25, 6.73, 6.27], [8.16, 3.68, 5.22], [10.19, 1.67, 9.86]], "Zr": [[0.97, 0.39, 7.78], [6.87, 10.13, 3.82], [9.34, 6.18, 0.95], [1.73, 8.09, 0.4], [5.7, 4.39, 6.42], [10.58, 2.8, 3.58], [10.37, 8.38, 7.96], [0.5, 8.81, 4.66], [4.8, 8.15, 1.77], [9.77, 3.07, 7.46], [3.56, 2.57, 4.36], [3.52, 3.75, 10.21], [6.19, 0.45, 9.01], [4.64, 5.71, 3.83], [6.78, 7.79, 6.03]]}}, "density": {"method": "The volume that VASP's r²SCAN gave after the learned potential's quench.", "known_error": "Against 31 measured amorphous metals it was 3% high on average, and its root-mean-square error in a change was 9%.", "g_per_cm3": 8.17}}